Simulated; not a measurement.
{"formula": "ZnFeRhO4", "space_group": "Imma", "property": "Bader charges", "method": {"name": "r²SCAN+U (U = 2.5 eV on Fe), with Bader's analysis of the density", "program": "our DFT code", "known_error": "In our tests on over 100 crystals, our DFT code's and VASP's mean charges of an element differed by 0.01 e in the median, and by about 0.3 e at most, in perchlorates, where our DFT code's match a calculation with all the electrons."}, "notes": ["Sites are numbered by element in the order of the structure's list, and are given only where an element's atoms differ by 0.05 e or more.", "A Bader charge is not an oxidation state: in a salt it's usually smaller, and in an alloy it also counts how the atoms share the space.", "Our own script averages the atoms' charges, and gives any maximum of the density on a bond between two like atoms of a non-metal or metalloid to those atoms.", "The remaining notes are on the crystal's structure and ground state.", "In our tests on oxides, the gap in r²SCAN with a U missed measured ones by 0.5 eV on average, and was about as often too wide as too narrow.", "r²SCAN+U can choose the wrong magnetic order, or give one to a crystal that really has none."], "values": {"mean_charges_e": {"Zn": 1.34, "Fe": 1.91, "Rh": 1.35, "O": -1.15}, "charges_of_unlike_sites_e": {"O1": -1.2, "O2": -1.1}, "mean_basin_volumes_Å3": {"Zn": 10.9, "Fe": 7.5, "Rh": 11.7, "O": 11.5}}, "structure": {"cell": {"a": 5.958, "b": 6.068, "c": 8.411}, "sites": [["Zn", "4e", 0, 0.25, 0.6312], ["Fe", "4c", 0.25, 0.25, 0.25], ["Rh", "4a", 0, 0, 0], ["O", "8h", 0, 0.0227, 0.2439], ["O", "8i", 0.2309, 0.25, 0.0084]], "relaxed_in": "r²SCAN+U (U = 2.5 eV on Fe)", "starting_structure": "a calculated one, made by putting other elements into a structure from the Materials Project or the Crystallography Open Database and relaxing it with the learned potential PET-OMat"}, "ground_state": {"method": "r²SCAN+U", "program": "our DFT code", "energy_above_hull_meV_per_atom": 0, "magnetic_order": "antiferromagnetic"}, "run_times": {"this_property": ["Our DFT code, r²SCAN+U single point with Bader charges (28 atoms, 160 k-points, spin-polarised): 59 s on 16 vCPUs (AMD EPYC)."]}}